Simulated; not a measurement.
{"formula": "Tl2PbHgBr6", "space_group": "R3", "property": "electric field gradients and quadrupole couplings", "method": {"name": "r²SCAN+rVV10", "program": "dft", "known_error": "These runs use's own PAW data, which differ from the ground state's."}, "notes": ["The gradients are for atoms at rest. Vzz is the tensor's principal value of largest size. A coupling is the size of eQVzz/h, for the isotope's tabulated quadrupole moment Q (Stone, IAEA, INDC(NDS)-0833, 2021). A site's number counts its element's sites in the structure's order.", "Spin–orbit coupling is left out, which can move the gradients at and beside Tl, Pb and Hg. In our tests it moved some heavy elements' by next to nothing, and Bi's in Bi₂Se₃ by over half.", "The remaining notes are on the crystal's structure and ground state.", "With spin–orbit coupling a gap in r²SCAN+rVV10 is usually too narrow, so it needn't be nearer the real one than the gap without."], "caution": "The crystal's structure or ground state is in some doubt; see the notes after the results.", "values": {"sites": {"Tl1": {"Vzz_1e21_V_per_m2": 3.96, "asymmetry": 0.0}, "Tl2": {"Vzz_1e21_V_per_m2": 6.48, "asymmetry": 0.0}, "Pb": {"Vzz_1e21_V_per_m2": 4.54, "asymmetry": 0.0}, "Hg": {"Vzz_1e21_V_per_m2": 3.09, "asymmetry": 0.0, "Vzz_axis": "along c", "isotope": "201Hg", "quadrupole_coupling_size_MHz": 28.9, "highest_NQR_line_MHz": 14.4}, "Br1": {"Vzz_1e21_V_per_m2": 24.7, "asymmetry": 0.14, "isotope": "79Br", "quadrupole_coupling_size_MHz": 184, "highest_NQR_line_MHz": 92.5}, "Br2": {"Vzz_1e21_V_per_m2": 20.7, "asymmetry": 0.15, "isotope": "79Br", "quadrupole_coupling_size_MHz": 155, "highest_NQR_line_MHz": 77.6}}}, "structure": {"cell": {"a": 7.946, "c": 19.03}, "sites": [["Tl", "3a", 0, 0, 0], ["Tl", "3a", 0, 0, 0.4998], ["Pb", "3a", 0, 0, 0.7247], ["Hg", "3a", 0, 0, 0.2249], ["Br", "9b", 0.0744, 0.3322, 0.2968], ["Br", "9b", 0.0852, 0.7267, 0.8002]], "relaxed_in": "r²SCAN+rVV10", "starting_structure": "a calculated one from the Alexandria database"}, "ground_state": {"method": "r²SCAN+rVV10", "program": "dft", "energy_above_hull_meV_per_atom": 66, "magnetic_order": "none"}, "notes_on_the_results": {"notes": ["We haven't compared a gradient at Tl1, Tl2, Pb and Hg with measurement, so the known error doesn't cover it.", "The remaining notes are on the crystal's structure and ground state.", "Spin–orbit coupling narrows the gap in r²SCAN+rVV10 little, if at all. In our tests on such compounds of Pb, Bi or Po, that gap was typically 20 to 30% narrower than HSE06's, which may itself be too wide."]}, "run_times": {"this_property": ["r²SCAN+rVV10 single point with electric field gradients (10 atoms, 5×5×5 k-mesh): 40 s on 4 vCPUs (Intel Xeon)."]}}